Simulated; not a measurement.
{"film": "amorphous In–Ga–Zn oxide (In:Ga:Zn = 4:2:3)", "defect": "one H in an oxygen vacancy", "method": "Plane-wave PAW DFT in VASP 6.6.1, with the potentials In_d, Ga_d_GW, Zn, O and H, at 450 eV, in a periodic amorphous cell of about 72 metal atoms, made self-consistent at the one k-point (¼, ¼, ¼). Each run begins with a rough one in PBEsol, which in a charged cell gives a BRMIX warning, as it starts from neutral atoms. Every run is a single point at a structure that r²SCAN relaxed in our DFT code, in a cell that a learned potential had quenched. A defect's structure is a minimum from a search about one site. It needn't be the lowest there, nor its charge the stable one. The cell has one defect for about 100 O, and a uniform background cancels any charge. Its O are matched to the perfect film's by the least movement, which also names any vacant site, and a distance from the defect is from the nearest of that site and its H. r²SCAN and LAK are meta-GGAs, and HSE06 is a screened hybrid. A quadrupole coupling, as NMR sees it, is C_Q = eQV_zz/h, where V_zz is the largest principal value in size of the electric field gradient at the nucleus, with the atoms at rest and no spin. η is that tensor's asymmetry, from 0 to 1, and near 1 the sign of C_Q means little. Q is 2.85783 for ²H, −25.58 for ¹⁷O, 772 for ¹¹⁵In, 107 for ⁷¹Ga and 122 for ⁶⁷Zn, in mb (Pyykkö, Mol. Phys. 116, 1328, 2018), the last good to 8%. The cores are frozen, so their polarisation is left out. The atoms described are any H, any hydroxyl's O, the nearest metal to any H on metal and, where electrons are trapped, the nearby metal or pair of metals whose spheres gain most s electrons in r²SCAN. Beside an H, those must also match the metals that hold the electrons in our DFT code. If that leaves no O or no metal, the most changed one is added, which is that within 4 Å whose 1s level the defect moves most, up or down. In, Ga and Zn count as bonded to O within 2.65, 2.35 and 2.5 Å, and to H within 2.45, 2.2 and 2.25, and H to O within 1.3.", "film's_making": "The film is modelled by 6 cubic, periodic and stoichiometric cells of 168 atoms, with no surface and no hydrogen of their own. A learned potential cooled each from a melt, at 10 K/ps from 1,900 to 700 K, at no pressure. 2 more of this film's cells were dropped for beginning to crystallise. r²SCAN relaxed the cells to zero pressure, though a cube keeps a shear stress of about 1 GPa, and aged them: it put a vacancy (neutral, and +2) or a proton at each O, or a hydride beside each metal atom, relaxed, undid that and relaxed again, and kept any form that was over 0.04 eV lower with no O–O or metal–metal bond. A wider search can still find lower ones. A sputtered or ALD film isn't made so, and its structure may differ.", "known_errors": "Against PySCF's r²SCAN with all electrons in 11 small molecules, the gradients at In, Ga and Zn were on average 10 to 12% too small with the usual potentials, and 2 to 4% with semicore ones, which free the next s and p shells. With either they were about 4% too small at O, and 3% too large at H. In four cells of amorphous InGaZnO₄, semicore potentials raised In's by 10%, Ga's by 9% and Zn's by 4%. No value here is corrected for that. In five defects' cells with the usual potentials, a cutoff of 600 eV or four k-points moved an element's in r²SCAN by under 1% on average. No larger cell was tried, and no second code has repeated a film.", "lab_check": "Against seven measured couplings of Zn, Ga and O in crystalline oxides and hydroxides, r²SCAN's median miss was 20%, which misses our bar of 15%, LAK's 20% and HSE06's 18%. r²SCAN's were 20 to 26% too small at three Ga, 43% at the one Zn, and up to 17% too large at three O. With semicore potentials, which we tried afterwards, its median miss was 18%. We found none at In or H, or in a film.", "series": "Quadrupole couplings: single H atoms in oxygen vacancies in amorphous In–Ga–Zn oxide (In:Ga:Zn = 4:2:3)", "cell": {"name": "cell 3, site 123", "atoms_with_no_defect": "In32 Ga16 Zn24 O96", "side_Å": 13.0, "film's_density_g/cm³": 6.04}, "charge": "+1", "hydrogen_is": "H on metal", "metals_about_the_vacant_site_in_the_perfect_film": "In2Zn2", "atoms_within_4_Å_of_the_defect_or_described_below,_by_their_numbers_in_this_cell,_xyz_in_Å": "the vacant site: 0.20 0.33 -0.12; H 167: 0.00 0.00 0.00; Zn 49: -0.85 0.78 1.40; Zn 63: 1.66 -0.67 0.31; In 22: -0.76 0.51 -1.92; O 86: -0.98 2.47 0.28; In 1: 1.28 2.64 -0.16; O 101: 2.39 1.08 0.99; O 128: 0.65 2.10 -2.17; O 118: -2.14 -0.93 -1.59; O 74: 2.55 -0.86 -1.44; O 109: 0.36 -2.72 -1.14; O 72: 0.37 0.84 2.96; O 104: 1.67 -2.30 1.30; O 90: -2.43 0.03 2.13; O 127: 0.64 -0.31 -3.37; Zn 56: -1.52 -2.72 -1.36; Zn 71: -2.21 -1.85 1.99; In 27: 2.64 0.97 -2.81; O 75: -2.28 1.94 -2.36; O 149: 3.24 2.25 -1.19; Zn 61: 2.28 0.65 3.04; O 166: -2.21 -3.06 0.50; In 29: 1.26 -2.24 -2.89; O 82: 0.90 3.72 1.61", "nuclei": [{"nucleus": "²H of atom 167", "is": "an H on metal", "neighbours_(and_how_many_O_each_metal_has)": "Zn at 1.82 Å (3 O), Zn at 1.82 Å (3 O), In at 2.13 Å (4 O); nearest O at 2.67 and 2.81 Å", "C_Q_MHz": {"r²SCAN": -0.034, "LAK": -0.035, "HSE06": -0.036}, "η": {"r²SCAN": 0.32, "LAK": 0.3, "HSE06": 0.33}}, {"nucleus": "¹⁷O of atom 128", "is": "the most changed O within 4 Å", "neighbours_(and_how_many_O_each_metal_has)": "In at 2.14 Å (4 O), In at 2.17 Å (6 O), In at 2.37 Å (6 O), In at 2.38 Å (7 O)", "from_the_defect_Å": 2.74, "in_the_perfect_film": "In at 2.20 Å (5 O), In at 2.23 Å (6 O), In at 2.26 Å (6 O), In at 2.40 Å (7 O)", "moved_from_there_Å": 0.16, "in_the_perfect_film_in_r²SCAN": {"C_Q_MHz": -2.49, "η": 0.56}, "C_Q_MHz": {"r²SCAN": 2.24, "LAK": 2.11, "HSE06": 2.31}, "η": {"r²SCAN": 0.6, "LAK": 0.67, "HSE06": 0.63}}, {"nucleus": "⁶⁷Zn of atom 49", "is": "the nearest metal to an H on metal", "neighbours": "O at 1.90, 1.98 and 2.03 Å; H at 1.82 Å; nearest metal Zn at 3.02 Å", "from_the_defect_Å": 1.82, "in_the_perfect_film": "O at 1.89, 1.94, 2.03 and 2.12 Å; nearest metal Zn at 2.99 Å", "moved_from_there_Å": 0.08, "in_the_perfect_film_in_r²SCAN": {"C_Q_MHz": -26.8, "η": 0.78}, "C_Q_MHz": {"r²SCAN": 24.1, "LAK": 24.2, "HSE06": 24.4}, "η": {"r²SCAN": 0.53, "LAK": 0.52, "HSE06": 0.55}}], "other_atoms_within_4_Å": {"columns": "the atom (and its neighbours), its distance from the defect in Å, C_Q in MHz in the perfect film in r²SCAN, the same here in r²SCAN, LAK and HSE06, and η here in r²SCAN", "rows": ["Zn 63 (3 O and 1 H, was 4 O) 1.82 -17.5 21.5 21.7 21.7 0.77", "In 22 (4 O and 1 H, was 5 O) 2.05 -200 -333 -331 -356 0.91", "O 86 (In2GaZn) 2.47 2.18 -2.04 -1.88 -2.11 0.44", "In 1 (6 O) 2.55 -160 -226 -223 -238 0.60", "O 101 (In2Zn2) 2.57 -1.41 2.05 1.97 2.20 0.79", "O 118 (In2Zn) 2.82 5.65 5.62 5.15 5.88 0.96", "O 74 (In2GaZn) 2.95 -2.45 -2.38 -2.37 -2.44 0.76", "O 109 (In2Zn) 2.97 -5.30 -5.07 -4.76 -5.36 0.75", "O 72 (GaZn2) 3.10 4.73 4.89 4.62 5.05 0.32", "O 104 (InGaZn) 3.12 4.53 4.55 4.17 4.79 0.07", "O 90 (InZn2) 3.23 5.48 5.54 5.25 5.74 0.39", "O 127 (In4) 3.34 2.03 2.54 2.30 2.69 0.49", "Zn 56 (4 O) 3.40 -19.6 -16.5 -16.6 -16.7 0.34", "Zn 71 (3 O) 3.50 48.0 47.9 48.8 48.4 0.34", "In 27 (7 O) 3.69 -122 -141 -140 -148 0.54", "O 75 (In4) 3.71 3.20 3.13 2.91 3.29 0.29", "O 149 (In3Ga) 3.76 1.68 2.34 2.25 2.40 0.19", "Zn 61 (4 O) 3.79 33.9 34.4 35.2 34.9 0.53", "O 166 (InZn2) 3.81 4.83 4.80 4.55 4.99 0.59", "In 29 (5 O) 3.87 193 217 217 226 0.43", "O 82 (InGaZn) 3.87 4.07 -4.23 -4.01 -4.40 0.91"]}, "run_times": ["r²SCAN ground state, with core levels and field gradients, in VASP, 2 runs (168 atoms): 706 to 823 s each on 16 vCPUs (AMD EPYC).", "LAK ground state, with core levels and field gradients, in VASP (168 atoms): 805 s on 16 vCPUs (AMD EPYC).", "HSE06 ground state, with core levels and field gradients, in VASP (168 atoms): 3,096 s on 16 vCPUs (AMD EPYC)."]}